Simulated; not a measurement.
{"formula": "Cs3NaPb4", "space_group": "Cmcm", "property": "phonon spectrum", "method": {"name": "harmonic phonons by finite displacements in r²SCAN", "program": "The DFT code for the forces and phonopy 4.13 for the interpolation, with our own scripts for the force constants and sums", "known_error": "In our tests of r²SCAN on insulators without moments, the highest optical frequency at Γ, without any longitudinal shift, was typically 1.3% from the measured one (91 crystals) and the entropy at 298 K 1.2% (62), with nine in ten within about 6 and 4%, but one soft polar mode was 30% too low."}, "notes": ["The force constants are from frozen waves at 6 distinct wavevectors, on a superlattice that is at least 14 Å across.", "The LO–TO splitting is from Born charges and ε∞ found by perturbation theory with r²SCAN.", "The optical frequencies at Γ are without the shift of the longitudinal modes.", "The sums over the modes are given whether or not the crystal survives to each temperature, and leave out anharmonicity and thermal expansion.", "An instability between the calculated wavevectors could be missed, as could a weak one to a uniform strain.", "The Debye temperature is that of a Debye spectrum with the same mean frequency, and can lie far from the usual one, which rests on the sound waves.", "The dispersion's lines are in the reciprocal axes of the conventional cell, and run from Γ up to the wave that doubles the primitive cell. A point with * is interpolated, which is least sure for the lowest branches, and can make a real mode imaginary. At ζ = 0 the longitudinal modes have their shift for that direction.", "Wavevectors q are in the reciprocal axes of the conventional cell. After ≡ comes the shortest equivalent one.", "The vibrations are calculated without spin–orbit coupling, which can shift them with such heavy atoms."], "caution": "The crystal's structure or ground state is in some doubt; see the notes after the results.", "values": {"has_imaginary_modes": false, "highest_frequency_cm-1": 191, "optical_frequencies_at_gamma_cm-1": [21, 22, 22, 25, 29, 29, 30, 30, 32, 33, 34, 36, 38, 38, 41, 42, 44, 45, 46, 48, 48, 48, 50, 51, 52, 60, 61, 64, 72, 74, 78, 89, 91, 92, 95, 95, 99, 101, 109, 122, 124, 130, 131, 186, 189], "highest_longitudinal_frequency_at_gamma_cm-1": 191, "frequencies_at_zone_boundary_cm-1": {"q = (1, 0, 0) ≡ (0, 1, 0)": [13, 14, 18, 22, 24, 25, 25, 26, 27, 28, 29, 33, 34, 35, 35, 39, 40, 41, 41, 42, 42, 44, 46, 47, 50, 50, 50, 53, 64, 64, 65, 71, 71, 78, 90, 91, 93, 95, 95, 98, 101, 108, 122, 124, 131, 132, 186, 191], "q = (0, 0, 1/2)": [14, 14, 14, 14, 23, 23, 27, 27, 29, 29, 30, 30, 34, 34, 36, 36, 40, 40, 42, 42, 44, 44, 47, 47, 51, 51, 54, 54, 60, 60, 69, 69, 75, 75, 90, 90, 95, 95, 97, 97, 105, 105, 123, 123, 131, 131, 190, 190], "q = (1, 0, 1/2) ≡ (0, 1, 1/2)": [16, 16, 17, 17, 22, 22, 28, 28, 29, 29, 32, 32, 35, 35, 36, 36, 38, 38, 42, 42, 44, 44, 47, 47, 48, 48, 55, 55, 64, 64, 67, 67, 75, 75, 90, 90, 95, 95, 96, 96, 105, 105, 123, 123, 131, 131, 189, 189], "q = (1/2, 1/2, 0)": [18, 21, 22, 24, 25, 26, 26, 26, 29, 29, 30, 32, 32, 33, 34, 37, 38, 39, 39, 42, 44, 45, 46, 49, 51, 52, 52, 56, 58, 60, 65, 72, 73, 80, 89, 92, 93, 96, 96, 98, 102, 109, 121, 123, 132, 132, 186, 189], "q = (1/2, 1/2, 1/2)": [21, 21, 23, 23, 24, 24, 26, 26, 29, 29, 31, 31, 32, 32, 36, 36, 38, 38, 43, 43, 44, 44, 48, 48, 51, 51, 52, 52, 61, 61, 67, 67, 77, 77, 90, 90, 96, 96, 96, 96, 106, 106, 122, 122, 132, 132, 188, 188]}, "dispersion_cm-1": {"(ζ, 0, 0)": {"ζ = 0": [0, 0, 0, 21, 22, 22, 25, 29, 29, 30, 30, 32, 33, 34, 36, 38, 38, 41, 43, 44, 46, 48, 48, 48, 50, 51, 52, 52, 60, 61, 64, 72, 74, 78, 89, 91, 92, 95, 95, 99, 101, 109, 122, 124, 130, 131, 186, 189], "ζ = 1/2*": [18, 20, 22, 23, 24, 24, 26, 27, 28, 30, 31, 31, 32, 35, 35, 37, 38, 39, 40, 41, 43, 44, 48, 49, 50, 51, 53, 55, 61, 61, 62, 72, 73, 80, 89, 91, 93, 96, 96, 98, 102, 109, 121, 123, 131, 132, 186, 189], "ζ = 1": [13, 14, 18, 22, 24, 25, 25, 26, 27, 28, 29, 33, 34, 35, 35, 39, 40, 41, 41, 42, 42, 44, 46, 47, 50, 50, 50, 53, 64, 64, 65, 71, 71, 78, 90, 91, 93, 95, 95, 98, 101, 108, 122, 124, 131, 132, 186, 191]}, "(0, ζ, 0)": {"ζ = 0": [0, 0, 0, 21, 22, 22, 25, 29, 29, 30, 30, 32, 33, 34, 38, 38, 40, 41, 42, 44, 45, 46, 48, 48, 49, 50, 51, 55, 60, 61, 66, 72, 74, 78, 91, 91, 92, 95, 95, 99, 101, 109, 122, 124, 130, 131, 186, 191], "ζ = 1/2*": [9, 9, 17, 21, 22, 25, 26, 28, 28, 29, 29, 31, 33, 33, 38, 39, 40, 41, 41, 41, 44, 44, 47, 49, 50, 50, 52, 54, 61, 62, 67, 71, 72, 78, 91, 92, 92, 95, 95, 98, 101, 109, 122, 124, 131, 131, 186, 191], "ζ = 1": [13, 14, 18, 22, 24, 25, 25, 26, 27, 28, 29, 33, 34, 35, 35, 39, 40, 41, 41, 42, 42, 44, 46, 47, 50, 50, 50, 53, 64, 64, 65, 71, 71, 78, 90, 91, 93, 95, 95, 98, 101, 108, 122, 124, 131, 132, 186, 191]}, "(0, 0, ζ)": {"ζ = 0": [0, 0, 0, 21, 22, 22, 25, 29, 29, 30, 30, 32, 33, 34, 36, 38, 41, 42, 43, 44, 45, 46, 48, 48, 50, 50, 51, 52, 60, 61, 64, 72, 74, 78, 89, 92, 94, 95, 95, 99, 101, 109, 122, 124, 130, 131, 189, 191], "ζ = 1/4*": [8, 8, 13, 20, 22, 22, 24, 29, 29, 29, 30, 32, 34, 34, 37, 39, 40, 41, 42, 43, 44, 44, 47, 49, 50, 51, 53, 53, 60, 61, 66, 72, 72, 77, 90, 91, 95, 95, 95, 98, 102, 108, 122, 124, 131, 131, 190, 191], "ζ = 1/2": [14, 14, 14, 14, 23, 23, 27, 27, 29, 29, 30, 30, 34, 34, 36, 36, 40, 40, 42, 42, 44, 44, 47, 47, 51, 51, 54, 54, 60, 60, 69, 69, 75, 75, 90, 90, 95, 95, 97, 97, 105, 105, 123, 123, 131, 131, 190, 190]}}, "density_of_states": {"bin_width_cm-1": 10, "percent_of_modes": [0, 5, 16, 16, 14, 8, 6, 5, 2, 10, 4, 0, 4, 4, 0, 0, 0, 0, 4, 0]}, "mean_frequency_cm-1": 64, "mean_frequency_by_element_cm-1": {"Cs": 43, "Na": 133, "Pb": 62}, "debye_temperature_of_the_mean_frequency_K": 122, "widest_gap_cm-1": 54, "branch_groups": [{"branches": 34, "range_cm-1": [0, 80], "kinetic_energy_percent": {"Cs": 52, "Pb": 46}}, {"branches": 8, "range_cm-1": [89, 109], "kinetic_energy_percent": {"Pb": 76, "Na": 22}}, {"branches": 2, "range_cm-1": [121, 124], "kinetic_energy_percent": {"Na": 91}}, {"branches": 2, "range_cm-1": [130, 132], "kinetic_energy_percent": {"Pb": 99}}, {"branches": 2, "range_cm-1": [186, 191], "kinetic_energy_percent": {"Na": 96}}], "zero_point_energy_meV_per_atom": 11.8, "vibrational_free_energy_meV_per_atom": {"50 K": 8, "100 K": -6, "200 K": -50, "298 K": -106, "600 K": -323, "1000 K": -670}, "vibrational_entropy_J_per_K_mol_atoms": {"50 K": 18.7, "100 K": 33.3, "200 K": 49.8, "298 K": 59.6, "600 K": 76.9, "1000 K": 89.6}, "isochoric_heat_capacity_J_per_K_mol_atoms": {"50 K": 18.7, "100 K": 22.8, "200 K": 24.3, "298 K": 24.7, "600 K": 24.9, "1000 K": 24.9}, "isochoric_specific_heat_at_298_K_J_per_g_K": 0.158, "mean_on_site_force_constant_N_per_m": {"Cs": 16, "Na": 26, "Pb": 63}, "rms_displacement_along_one_axis_at_298_K_Å": {"Cs": 0.211, "Na": 0.205, "Pb": 0.186}, "rms_displacement_along_one_axis_at_0_K_Å": {"Cs": 0.058, "Na": 0.081, "Pb": 0.045}, "rms_displacement_by_axis_at_298_K_Å": {"Cs": {"a": 0.211, "b": 0.21, "c": 0.211}, "Na": {"a": 0.201, "b": 0.215, "c": 0.199}, "Pb": {"a": 0.195, "b": 0.186, "c": 0.177}}}, "structure": {"cell": {"a": 7.416, "b": 17.507, "c": 11.175}, "sites": [["Cs", "4c", 0, 0.2373, 0.25], ["Cs", "8f", 0, 0.3885, 0.5548], ["Na", "4a", 0, 0, 0], ["Pb", "8f", 0, 0.1715, 0.6137], ["Pb", "8g", 0.2179, 0.9528, 0.25]], "relaxed_in": "r²SCAN", "starting_structure": "a measured one from the Crystallography Open Database"}, "ground_state": {"method": "r²SCAN", "program": "dft", "energy_above_hull_meV_per_atom": 0, "magnetic_order": "none"}, "notes_on_the_results": {"notes": ["The zone's boundary is listed only where a wave doubles the cell. The softest mode there has 78% of its kinetic energy on Pb and 20% on Cs, and moves the atoms mostly along c. Pb moves furthest.", "The remaining notes are on the crystal's structure and ground state.", "Spin–orbit coupling narrows the gap in r²SCAN little, if at all. In our tests on such compounds of Pb, Bi or Po, that gap was typically 20 to 30% narrower than HSE06's, which may itself be too wide."]}, "run_times": {"this_property": ["r²SCAN single point, 71 runs: from 19 s (16 atoms, 96 k-points) to 2.6 min (32 atoms, 48 k-points) on 16 vCPUs, summing to 77 min.", "r²SCAN DFPT permittivity and Born charges with their ground state (16 atoms, 45 k-points, 360-point k-mesh for the density and further k-points of its own for the field's response): 8.5 min on 16 vCPUs (AMD EPYC).", "phonopy, phonon spectrum and thermal properties from given force constants (16 atoms): 3 s on 4 vCPUs (AMD EPYC).", "phonopy, phonon density of states from given force constants (16 atoms): 2 s on 4 vCPUs (AMD EPYC).", "phonopy, phonon dispersion from given force constants (16 atoms): 2 s on 4 vCPUs (AMD EPYC).", "Together these used 23 vCPU-hours."]}}